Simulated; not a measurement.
{"formula": "LaRu4B4", "space_group": "P4_2/n", "property": "pair of antisites", "of": {"defect": "B and Ru on each other's sites", "ends_as": "another defect, in which an exchanged atom lies far from the site that it was given", "charge": 0}, "method": {"name": "r²SCAN supercell, relaxed in a fixed cell", "program": "dft", "known_error": "It wasn't checked against measurement; in our tests larger cells changed it by up to 0.52 eV, and may change it by more where the two atoms aren't neighbours or leave their sites."}, "notes": ["Two nearby atoms of unlike elements, from among B, La and Ru, were exchanged in a supercell of 72 atoms that repeats every 10.7 Å, and all atoms were relaxed in the fixed cell."], "caution": "The crystal's structure or ground state is in some doubt; see the notes after the results.", "structure": {"origin_choice": 2, "cell": {"a": 7.563, "c": 3.988}, "sites": [["La", "2a", 0.25, 0.25, 0.25], ["Ru", "8g", 0.1063, 0.6427, 0.1424], ["B", "8g", 0.0375, 0.9157, 0.1419]], "relaxed_in": "r²SCAN", "starting_structure": "a measured one from the Crystallography Open Database"}, "values": {"energy_to_exchange_two_nearby_atoms_eV": 2.92}, "ground_state": {"method": "r²SCAN", "program": "dft", "energy_above_hull_meV_per_atom": 10, "magnetic_order": "none"}, "notes_on_the_results": {"notes": ["The cheapest pair that stays exchanged is B–Ru (2.16 Å), whose exchange takes 2.92 eV.", "The exchanged Ru ends 0.9 Å from the site that it was given, so the energy is that of what the swap turns into, and not of a plain pair of antisites. The distances that shorten by 0.4 Å or more, to under 3.6 Å, are 1 B–Ru from 2.77 to 2.10 Å, 2 B–Ru from 2.74 to 2.25 Å, 1 B–La from 3.49 to 2.94 Å, 1 Ru–Ru from 3.86 to 3.05 Å, 1 Ru–Ru from 3.69 to 3.10 Å, 1 B–Ru from 3.18 to 2.52 Å and 4 more, which may include new bonds. In all, 1 B and 1 Ru move by 0.8 to 0.9 Å.", "A learned potential (PET-OMat) gave DFT its first guesses, and found no other low minimum by pushing the atoms around this pair, leaving aside any in which it goes back. Also relaxed: B–Ru (2.15 Å), 0.13 eV higher. B–La (2.96 Å) and La–Ru (3.22 Å) don't count, since on relaxing one of the two atoms goes back to its own site. Further pairs were relaxed only with that potential, which puts B–Ru (2.13 Å), La–Ru (3.19 Å) and B–La (3.03 Å) higher, though it can misrank them.", "The remaining notes are on the crystal's structure and ground state.", "Learned potentials relaxed some other structures of this formula and put them higher, and DFT didn't calculate them, so one may still be lower."]}, "run_times": {"this_property": ["The learned potential PET-OMat, relaxations of a supercell with an antisite pair (72 atoms, 7 defect positions): 65 s on 16 vCPUs (AMD EPYC).", "r²SCAN relaxation in a fixed cell, 5 runs (72 atoms, 16 k-points): from 51 s (5 steps) to 5.1 min (20 steps) on 16 vCPUs, summing to 14 min.", "r²SCAN single point, 11 runs: from 22 s (18 atoms, 800 k-points) to 8.0 min (72 atoms, 200 k-points) on 16 vCPUs, summing to 29 min.", "r²SCAN single point (18 atoms, 64 k-points): 6 s on 4 vCPUs (AMD EPYC).", "Together these used 12 vCPU-hours.", "Its runs, timed or not, include those on the perfect crystal."]}}